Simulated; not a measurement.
{"formula": "Y4Rh9Ge5", "space_group": "R-3m", "property": "surface energy and work function", "of": {"face": "(1 0 -1 4)", "terminations": ["Y, with Ge at 0.37 Å beneath it as cut", "Y, with RhGe at 0.13 Å beneath it as cut"]}, "method": {"name": "r²SCAN on a slab", "program": "dft", "known_error": "In our r²SCAN tests, work functions were 0.2 eV too low on average and up to 0.7 (37 faces of 16 crystals), and five elements' mean surface energies within 21% of measurement; compounds' are untested."}, "notes": ["The surface stress is rough: in our test on one face of a metal, it went from 0.8 to 1.9 N/m with the mesh and the thickness.", "The cut breaks 21.9 Y–Rh (3.07 to 3.45 Å), 11.0 Y–Ge (3.20 to 3.26 Å), 9.6 Rh–Ge (2.46 to 2.54 Å), 8.2 Rh–Rh (2.75 to 2.79 Å) and 2.7 Y–Y (3.37 to 3.45 Å) bonds per nm², for the two new faces together.", "The slab's two sides differ, so its energy and stress are their means, and any pair of numbers is in the order of the terminations.", "The slab is bare and stoichiometric. A learned potential (PET-OMat) chose its cut and starting positions, from which r²SCAN relaxed it, with its middle held. A reconstruction may have been missed, and no other thickness was tried."], "structure": {"cell": {"a": 5.537, "c": 34.576}, "sites": [["Y", "6c", 0, 0, 0.3522], ["Y", "6c", 0, 0, 0.4497], ["Rh", "9d", 0.5, 0, 0.5], ["Rh", "18h", 0.1655, 0.8345, 0.7236], ["Ge", "3a", 0, 0, 0], ["Ge", "6c", 0, 0, 0.1112], ["Ge", "6c", 0, 0, 0.222]], "relaxed_in": "r²SCAN", "starting_structure": "a calculated one from the Materials Cloud three-dimensional crystals database, as copied in the data set Massive Atomic Diversity", "slab": {"atoms": 54, "thickness_A": 12.6, "surface_cell": {"a": 5.54, "b": 13.18, "gamma": 90.0}}}, "values": {"mean_surface_energy_J_per_m2": 1.63, "work_function_eV": [4.07, 4.11], "mean_tensile_surface_stress_averaged_over_directions_N_per_m": 1.7, "outer_atoms_move_out_from_slab_middle_A": [{"Y": -0.39}, {"Y": -0.2}]}, "ground_state": {"method": "r²SCAN", "program": "dft", "energy_above_hull_meV_per_atom": 13, "magnetic_order": "none"}, "notes_on_the_results": {"notes": ["Another cut of this face gives 1.64 J/m², as the mean of its two sides."]}, "run_times": {"this_property": ["The learned potential PET-OMat, first guess at the structure, which DFT may not use (18 atoms): 8 s on 4 vCPUs (AMD EPYC).", "The learned potential PET-OMat, screening and relaxations of candidate slabs, 5 runs: from 74 s (at most 112 atoms, 1 face) to 7.8 min (at most 112 atoms, 13 faces) on 16 vCPUs (AMD EPYC), summing to 19 min.", "r²SCAN relaxation in a fixed cell, 7 runs (cell with vacuum): from 15 s (18 atoms, 49 k-points, 4 steps) to 15 min (108 atoms, 16 k-points, 10 steps) on 16 vCPUs (AMD EPYC), summing to 39 min.", "r²SCAN single point, 13 runs: from 13 s (18 atoms, 100 k-points, cell with vacuum) to 8.1 min (108 atoms, 25 k-points, cell with vacuum) on 16 vCPUs (AMD EPYC), summing to 39 min.", "Together these used 26 vCPU-hours.", "These runs were for 7 cuts of its faces together."]}}